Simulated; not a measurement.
{"layers_of": "Zr", "formula": "Zr", "series": "Only the coverage changes.", "face": "D0₂₃-ZrAl₃(110)", "about": "Part of a network of reactions for the thermal atomic layer deposition of ZrAl3 on itself. The slab was cut from the crystal at rev-vdW-DF2's lattice (a = 4.007, c = 17.296 Å), and is 8.6 Å thick, with its lowest 57% of atoms held and Al outermost. In rev-vdW-DF2 it had the lowest surface energy of 26 endings of 5 low-index faces that aren't polar, each in its smallest cell, at chemical potentials midway between those of the film's equilibria with its two neighbouring solids. In rev-vdW-DF2's tests of this slab with Cl, CO and an adatom, a finer k-mesh than the energies' moved an energy of adsorption by up to 0.03 eV (1.9%), a wider cell (where the site was the same) by 0.01 eV (0.7%), and more held layers by 0.05 eV (3.6%), where the percentages are of those energies' mean size. The film is taken to be this form of the crystal, though it may grow in another, or be amorphous.", "method": "Plane-wave PAW DFT in our DFT code. rev-vdW-DF2 made the structures and vibrations, from starts that learned potentials proposed, and r²SCAN+rVV10, optB88-vdW and RPBE are single points on those structures. optB88-vdW is close kin to rev-vdW-DF2, so their agreement shows little. RPBE has no dispersion, so it binds large fragments too weakly, to the slab and to each other. A star marks what is adsorbed. Energies are electronic, with no zero-point energy unless they say so. PET-MAD ran with D3 dispersion. The slab is Al66Zr18, with its lowest 48 atoms held, in a cell of 1.47 nm² by 25 Å, with a dipole correction. Its k-mesh is 2×2 shifted for structures and 3×3 shifted for energies, which are extrapolated from a Gaussian smearing of 0.2 eV. Each energy had a search for lower electronic states. rev-vdW-DF2's also tested for a magnet, and the other methods have spin only where it found one. Each layer is the lowest that was found with every copy whole and touching the slab, and with no atom of the slab over about 1.8 Å from its site. It has to repeat with the cell, so an order that doesn't fit is missed. Copies may not come within bonding distance, of about 1.25 single bonds, except by metal, Si or B atoms, or as bare P. Nothing here tests a layer against breaking up, or against a compound of the film.", "known_errors": ["Against 9 binding energies of H, O and small molecules on Ru, Rh and Ir, derived from measurements, the mean absolute error was 0.33 eV (29% of the mean size) in rev-vdW-DF2, 0.49 (43%) in r²SCAN+rVV10, 0.33 (29%) in optB88-vdW and 0.29 (25%) in RPBE. In rev-vdW-DF2, all of them were too strong. RPBE's error is mostly that of NH₃ and two alkanes, which it binds too weakly or not at all. In rev-vdW-DF2, 7 differences between them of over 0.2 eV (0.61 on average) were 25% off, and 100% had the right sign. So rev-vdW-DF2 missed our pass mark (0.2 eV and 25%, with differences under 50% off and 85% right in sign). Trends between faces are barely tested. No measured case had a halogen, a precursor or a large ligand, or was on Mo or a compound.", "Against the 7 densest layers seen in vacuum on Ru and Rh, the mean absolute error was 0.10 of a layer (17% of the mean size) in rev-vdW-DF2, 0.14 (23%) in r²SCAN+rVV10, 0.10 (17%) in optB88-vdW and 0.08 (14%) in RPBE. Ours end where one more molecule binds by under 30 kT, partly at assumed temperatures, and Cl's and Br's were 56% and 31% too dense in rev-vdW-DF2, though slow sticking may limit the measured ones. Against 2 measured falls of binding with coverage on Ru, the mean absolute error was 0.18 eV (41% of the mean size) in rev-vdW-DF2, 0.15 (34%) in r²SCAN+rVV10, 0.18 (40%) in optB88-vdW and 0.07 (16%) in RPBE. So rev-vdW-DF2 met our pass mark (20% in the layers, and 0.2 eV and 50% in the falls). No measured case was of a large ligand, or on Mo or a compound.", "For 42 random fragments and faces, a search twice as long from another seed differed by 0.010 eV a copy on average over 216 counts (4% of their mean change with coverage), and 0.24 at worst, where no atom of the slab had moved by over 0.8 Å. Where one had, it was 0.037 eV a copy on average over 69 counts (11% of their mean change with coverage), and 0.23 at worst.", "In 54 random cases with no spin in the narrower cells, VASP's r²SCAN+rVV10 gave the changes in a copy's mean energy with coverage within 0.011 eV of this program's on average (2.4% of their mean size), and 0.05 eV at worst."], "search": "At each count the learned potential PET-MAD began 64 to 96 relaxations, of ordered and random arrangements and of changes to the lowest. Another learned potential also ranked the lowest, with short anneals. DFT relaxed up to 4 of each count, and a lower one may exist.", "reaction": "Zr(solid) → Zr*", "how_to_read": "A further copy's energy is the mean for those added since the row before. Structures have z from the clean slab's highest atom. Only the last listed copy vibrates, with everything else still, and it needn't be a typical one.", "clean_face_in_rev-vdW-DF2": {"sides_Å": [[12.13, 0.0], [-0.21, 12.12]], "repeats_of_its_smallest_cell": 3, "work_function_eV": 4.21, "highest_atoms_Å": "Zr 9.42 6.63 -1.50; Zr 5.44 2.59 -1.50; Zr 1.26 10.68 -1.50; Zr 10.65 1.44 -1.50; Zr 6.47 9.53 -1.50; Zr 2.50 5.49 -1.50; Al 0.51 3.47 -1.13; Al 8.45 11.56 -1.13; Al 4.48 7.51 -1.12; Al 7.44 4.61 -1.13; Al 3.46 0.57 -1.13; Al 11.41 8.65 -1.13; Al 4.97 5.06 0.00; Al 1.00 1.02 0.00; Al 8.94 9.10 0.00; Al 6.94 7.06 0.00; Al 2.97 3.02 0.00; Al 10.91 11.10 0.00; Al 12.02 6.06 -0.31; Al 8.05 2.02 -0.31; Al 3.87 10.10 -0.31; Al 10.03 4.04 -0.31; Al 5.85 12.12 -0.31; Al 1.88 8.08 -0.31"}, "layers": [{"copies": 1, "per_nm²": 0.7, "each_further_copy_eV": {"rev-vdW-DF2": 0.55, "r²SCAN+rVV10": 0.43, "optB88-vdW": 0.56, "RPBE": 0.34, "range": "0.22 eV, 47% of their mean size (0.13 eV without RPBE)", "signs": "agree"}, "in_rev-vdW-DF2": {"copies_by_their_bonds": {"Zr to 5 Al and 2 Zr": 1}, "bonds_to_the_slab_Å": {"Zr–Al": "2.67 to 2.85", "Zr–Zr": "3.84"}, "mean_bader_charge_e": 0.57, "work_function_eV": 3.79, "largest_move_of_a_slab_atom_Å": 0.42, "the_last_copy's_wavenumbers_cm-1": "114 148 178", "structure_Å": "Zr 3.56 0.47 1.13"}}, {"copies": 4, "per_nm²": 2.7, "each_further_copy_eV": {"rev-vdW-DF2": 0.34, "r²SCAN+rVV10": 0.28, "optB88-vdW": 0.36, "RPBE": 0.21, "range": "0.15 eV, 50% of their mean size (0.08 eV without RPBE)", "signs": "agree"}, "mean_of_all_copies_eV": {"rev-vdW-DF2": 0.39, "r²SCAN+rVV10": 0.32, "optB88-vdW": 0.41, "RPBE": 0.24}, "in_rev-vdW-DF2": {"copies_by_their_bonds": {"Zr to 5 Al and 1 Zr": 2, "Zr to 5 Al": 1, "Zr to 4 Al and 1 Zr": 1}, "bonds_to_the_slab_Å": {"Zr–Al": "2.70 to 3.19", "Zr–Zr": "3.15 to 3.81"}, "to_the_nearest_other_copy_Å": "2.79 to 3.97", "contacts_of_bonding_length_between_copies": {"Zr–Zr": 2}, "mean_bader_charge_e": 0.45, "work_function_eV": 3.5, "largest_move_of_a_slab_atom_Å": 0.39, "the_last_copy_is_bonded": "Zr to 4 Al and 1 Zr", "the_last_copy's_wavenumbers_cm-1": "85 124 135", "structure_Å": "Zr 7.55 4.50 1.20; Zr 0.33 3.51 1.19; Zr 8.41 11.73 1.19; Zr 10.36 1.73 1.66"}}, {"copies": 6, "per_nm²": 4.1, "each_further_copy_eV": {"rev-vdW-DF2": 0.06, "r²SCAN+rVV10": 0.0, "optB88-vdW": 0.09, "RPBE": -0.01, "range": "0.10 eV, of values near zero (0.09 eV without RPBE)", "signs": "too near zero to tell"}, "mean_of_all_copies_eV": {"rev-vdW-DF2": 0.28, "r²SCAN+rVV10": 0.21, "optB88-vdW": 0.3, "RPBE": 0.16}, "in_rev-vdW-DF2": {"copies_by_their_bonds": {"Zr to 5 Al and 1 Zr": 4, "Zr to 4 Al and 1 Zr": 2}, "bonds_to_the_slab_Å": {"Zr–Al": "2.71 to 3.30", "Zr–Zr": "3.19 to 3.85"}, "to_the_nearest_other_copy_Å": "2.76 to 2.84", "contacts_of_bonding_length_between_copies": {"Zr–Zr": 6}, "mean_bader_charge_e": 0.41, "work_function_eV": 3.54, "largest_move_of_a_slab_atom_Å": 0.37, "the_last_copy_is_bonded": "Zr to 5 Al and 1 Zr", "the_last_copy's_wavenumbers_cm-1": "122 140 163", "structure_Å": "Zr 9.74 6.24 1.70; Zr 10.33 1.84 1.70; Zr 0.32 3.56 1.24; Zr 7.63 4.53 1.24; Zr 11.42 8.48 1.21; Zr 8.44 11.73 1.21"}}, {"copies": 8, "per_nm²": 5.4, "each_further_copy_eV": {"rev-vdW-DF2": 0.17, "r²SCAN+rVV10": 0.17, "optB88-vdW": 0.19, "RPBE": 0.13, "range": "0.06 eV, 36% of their mean size (0.02 eV without RPBE)", "signs": "agree"}, "mean_of_all_copies_eV": {"rev-vdW-DF2": 0.25, "r²SCAN+rVV10": 0.2, "optB88-vdW": 0.27, "RPBE": 0.15}, "in_rev-vdW-DF2": {"copies_by_their_bonds": {"Zr to 5 Al and 1 Zr": 3, "Zr to 4 Al and 1 Zr": 2, "Zr to 2 Al and 1 Zr": 2, "Zr to 5 Al": 1}, "bonds_to_the_slab_Å": {"Zr–Al": "2.73 to 3.27", "Zr–Zr": "2.95 to 3.84"}, "to_the_nearest_other_copy_Å": "2.85 to 2.99", "contacts_of_bonding_length_between_copies": {"Zr–Zr": 10}, "mean_bader_charge_e": 0.38, "work_function_eV": 3.59, "largest_move_of_a_slab_atom_Å": 0.42, "the_last_copy_is_bonded": "Zr to 2 Al and 1 Zr", "the_last_copy's_wavenumbers_cm-1": "114 130 160", "structure_Å": "Zr 8.39 11.66 1.18; Zr 6.19 9.92 1.67; Zr 4.58 3.54 2.10; Zr 4.46 7.64 1.24; Zr 3.79 0.70 1.33; Zr 7.35 4.34 1.31; Zr 10.46 1.83 1.41; Zr 6.59 1.50 2.04"}}, {"copies": 10, "per_nm²": 6.8, "each_further_copy_eV": {"rev-vdW-DF2": 0.13, "r²SCAN+rVV10": -0.11, "optB88-vdW": 0.17, "RPBE": 0.1, "range": "0.28 eV, 220% of their mean size (0.28 eV without RPBE)", "signs": "differ"}, "mean_of_all_copies_eV": {"rev-vdW-DF2": 0.23, "r²SCAN+rVV10": 0.14, "optB88-vdW": 0.25, "RPBE": 0.14}, "in_rev-vdW-DF2": {"copies_by_their_bonds": {"Zr to 4 Al and 1 Zr": 5, "Zr to 5 Al": 4, "Zr to 5 Al and 1 Zr": 1}, "bonds_to_the_slab_Å": {"Zr–Al": "2.73 to 3.28", "Zr–Zr": "2.96 to 3.86"}, "to_the_nearest_other_copy_Å": "2.83 to 3.03", "contacts_of_bonding_length_between_copies": {"Zr–Zr": 11}, "mean_bader_charge_e": 0.4, "work_function_eV": 3.72, "moment_of_the_cell_μB": 0.64, "largest_move_of_a_slab_atom_Å": 0.39, "the_last_copy_is_bonded": "Zr to 5 Al", "the_last_copy's_wavenumbers_cm-1": "121 134 157", "structure_Å": "Zr 1.67 10.27 1.69; Zr 5.90 2.41 1.45; Zr 8.34 11.72 1.23; Zr 4.32 7.70 1.23; Zr 0.44 3.53 1.23; Zr 10.45 1.65 1.66; Zr 6.08 9.94 1.63; Zr 2.21 5.82 1.62; Zr 3.61 0.44 1.28; Zr 11.60 8.54 1.28"}}, {"copies": 12, "per_nm²": 8.2, "each_further_copy_eV": {"rev-vdW-DF2": -0.26, "r²SCAN+rVV10": -0.11, "optB88-vdW": -0.23, "RPBE": -0.23, "range": "0.15 eV, 72% of their mean size (0.15 eV without RPBE)", "signs": "agree"}, "mean_of_all_copies_eV": {"rev-vdW-DF2": 0.15, "r²SCAN+rVV10": 0.1, "optB88-vdW": 0.17, "RPBE": 0.08}, "in_rev-vdW-DF2": {"copies_by_their_bonds": {"Zr to 4 Al and 1 Zr": 6, "Zr to 5 Al": 6}, "bonds_to_the_slab_Å": {"Zr–Al": "2.76 to 3.30", "Zr–Zr": "3.16 to 3.17"}, "to_the_nearest_other_copy_Å": "2.88 to 2.89", "contacts_of_bonding_length_between_copies": {"Zr–Zr": 18}, "mean_bader_charge_e": 0.37, "work_function_eV": 3.91, "largest_move_of_a_slab_atom_Å": 0.36, "the_last_copy_is_bonded": "Zr to 5 Al", "the_last_copy's_wavenumbers_cm-1": "137 141 157", "structure_Å": "Zr 1.71 10.24 1.68; Zr 9.87 6.19 1.68; Zr 5.89 2.15 1.69; Zr 8.28 11.72 1.28; Zr 4.31 7.69 1.28; Zr 0.34 3.64 1.28; Zr 10.21 1.89 1.68; Zr 6.02 9.97 1.69; Zr 2.05 5.93 1.68; Zr 7.61 4.44 1.28; Zr 3.64 0.40 1.28; Zr 11.58 8.48 1.28"}}, {"copies": 14, "per_nm²": 9.5, "each_further_copy_eV": {"rev-vdW-DF2": -0.03, "r²SCAN+rVV10": -0.17, "optB88-vdW": -0.01, "RPBE": -0.2, "range": "0.19 eV, 185% of their mean size (0.16 eV without RPBE)", "signs": "too near zero to tell"}, "mean_of_all_copies_eV": {"rev-vdW-DF2": 0.12, "r²SCAN+rVV10": 0.06, "optB88-vdW": 0.15, "RPBE": 0.04}, "in_rev-vdW-DF2": {"copies_by_their_bonds": {"Zr to 2 Al and 1 Zr": 6, "Zr to 5 Al and 1 Zr": 6, "Zr to 4 Al and 1 Zr": 2}, "bonds_to_the_slab_Å": {"Zr–Al": "2.70 to 3.22", "Zr–Zr": "3.17 to 3.81"}, "to_the_nearest_other_copy_Å": "2.91 to 3.16", "contacts_of_bonding_length_between_copies": {"Zr–Zr": 28}, "mean_bader_charge_e": 0.36, "work_function_eV": 3.95, "largest_move_of_a_slab_atom_Å": 0.42, "the_last_copy_is_bonded": "Zr to 2 Al and 1 Zr", "the_last_copy's_wavenumbers_cm-1": "60 110 156", "structure_Å": "Zr 2.20 9.68 2.10; Zr 9.82 6.25 1.71; Zr 6.35 1.78 1.98; Zr 8.47 11.76 1.32; Zr 4.28 7.41 1.33; Zr 0.51 3.61 1.33; Zr 9.75 2.26 1.98; Zr 6.07 9.92 1.71; Zr 1.56 6.49 2.10; Zr 7.42 4.40 1.32; Zr 3.47 0.43 1.33; Zr 11.61 8.75 1.33; Zr 3.79 4.30 2.09; Zr 12.10 11.86 2.09"}}, {"copies": 16, "per_nm²": 10.9, "each_further_copy_eV": {"rev-vdW-DF2": 0.01, "r²SCAN+rVV10": 0.08, "optB88-vdW": 0.03, "RPBE": 0.12, "range": "0.11 eV, of values near zero (0.07 eV without RPBE)", "signs": "too near zero to tell"}, "mean_of_all_copies_eV": {"rev-vdW-DF2": 0.11, "r²SCAN+rVV10": 0.06, "optB88-vdW": 0.13, "RPBE": 0.05}, "in_rev-vdW-DF2": {"copies_by_their_bonds": {"Zr to 5 Al and 1 Zr": 5, "Zr to 2 Al": 5, "Zr to 2 Al and 1 Zr": 3, "Zr to 4 Al and 1 Zr": 2, "Zr to 5 Al": 1}, "bonds_to_the_slab_Å": {"Zr–Al": "2.74 to 3.12", "Zr–Zr": "3.13 to 3.85"}, "to_the_nearest_other_copy_Å": "2.69 to 3.15", "contacts_of_bonding_length_between_copies": {"Zr–Zr": 38}, "mean_bader_charge_e": 0.3, "work_function_eV": 3.91, "largest_move_of_a_slab_atom_Å": 0.38, "the_last_copy_is_bonded": "Zr to 2 Al", "the_last_copy's_wavenumbers_cm-1": "81 104 152", "structure_Å": "Zr 4.61 7.69 1.37; Zr 5.82 10.40 1.98; Zr 4.65 3.45 2.35; Zr 2.27 5.64 1.65; Zr 1.47 10.67 1.67; Zr 3.93 0.57 1.33; Zr 7.39 4.61 1.31; Zr 11.26 8.50 1.38; Zr 6.67 1.45 2.23; Zr 0.12 3.50 1.35; Zr 8.49 11.53 1.30; Zr 10.10 5.77 1.99; Zr 1.90 1.69 2.69; Zr 11.40 0.55 2.35; Zr 9.48 2.68 2.22; Zr 7.98 8.12 2.08"}}, {"copies": 20, "per_nm²": 13.6, "each_further_copy_eV": {"rev-vdW-DF2": 0.15, "r²SCAN+rVV10": 0.21, "optB88-vdW": 0.16, "RPBE": 0.19, "range": "0.06 eV, 34% of their mean size (0.06 eV without RPBE)", "signs": "agree"}, "mean_of_all_copies_eV": {"rev-vdW-DF2": 0.12, "r²SCAN+rVV10": 0.09, "optB88-vdW": 0.14, "RPBE": 0.08}, "in_rev-vdW-DF2": {"copies_by_their_bonds": {"Zr to 1 Al": 5, "Zr to 4 Al and 1 Zr": 4, "Zr to 5 Al and 1 Zr": 4, "Zr to 2 Al": 4, "Zr to 5 Al": 2, "Zr to 2 Al and 1 Zr": 1}, "bonds_to_the_slab_Å": {"Zr–Al": "2.78 to 3.29", "Zr–Zr": "3.17 to 3.80"}, "to_the_nearest_other_copy_Å": "2.77 to 2.99", "contacts_of_bonding_length_between_copies": {"Zr–Zr": 53}, "mean_bader_charge_e": 0.22, "work_function_eV": 3.49, "largest_move_of_a_slab_atom_Å": 0.37, "the_last_copy_is_bonded": "Zr to 1 Al", "the_last_copy's_wavenumbers_cm-1": "95 114 135", "structure_Å": "Zr 9.70 6.65 1.65; Zr 11.60 8.93 1.29; Zr 5.85 11.91 3.06; Zr 0.02 11.46 2.34; Zr 8.08 2.03 3.17; Zr 10.02 4.26 3.08; Zr 7.44 4.53 1.42; Zr 10.69 1.79 1.71; Zr 4.34 7.27 1.32; Zr 1.38 6.77 2.29; Zr 2.59 9.53 2.25; Zr 5.49 2.26 1.70; Zr 3.44 0.08 1.32; Zr 0.55 4.04 1.35; Zr 3.45 4.69 2.31; Zr 1.71 1.92 2.73; Zr 6.22 9.54 1.65; Zr 7.06 6.95 3.13; Zr 8.47 11.64 1.41; Zr 8.90 9.23 3.12"}}, {"copies": 24, "per_nm²": 16.3, "each_further_copy_eV": {"rev-vdW-DF2": 0.54, "r²SCAN+rVV10": 0.71, "optB88-vdW": 0.55, "RPBE": 0.71, "range": "0.17 eV, 27% of their mean size (0.17 eV without RPBE)", "signs": "agree"}, "mean_of_all_copies_eV": {"rev-vdW-DF2": 0.19, "r²SCAN+rVV10": 0.2, "optB88-vdW": 0.21, "RPBE": 0.18}, "in_rev-vdW-DF2": {"copies_by_their_bonds": {"Zr to 1 Al": 12, "Zr to 5 Al": 6, "Zr to 4 Al and 1 Zr": 6}, "bonds_to_the_slab_Å": {"Zr–Al": "2.83 to 3.27", "Zr–Zr": "3.10 to 3.18"}, "to_the_nearest_other_copy_Å": "2.75 to 2.88", "contacts_of_bonding_length_between_copies": {"Zr–Zr": 72}, "mean_bader_charge_e": 0.16, "work_function_eV": 3.58, "largest_move_of_a_slab_atom_Å": 0.36, "the_last_copy_is_bonded": "Zr to 4 Al and 1 Zr", "the_last_copy's_wavenumbers_cm-1": "102 127 186", "structure_Å": "Zr 0.42 3.54 1.38; Zr 7.87 2.27 3.26; Zr 10.09 3.93 3.14; Zr 0.94 1.09 3.18; Zr 11.05 10.88 3.23; Zr 7.49 4.58 1.35; Zr 1.37 10.59 1.60; Zr 6.27 -0.06 3.16; Zr 12.03 6.15 3.21; Zr 8.83 9.19 3.20; Zr 2.92 2.99 3.20; Zr 5.48 2.57 1.69; Zr 9.62 6.46 1.64; Zr 3.56 0.56 1.38; Zr 11.45 8.58 1.38; Zr 6.30 9.67 1.69; Zr 2.43 5.59 1.63; Zr 7.17 6.89 3.27; Zr 4.96 5.23 3.16; Zr 3.72 10.35 3.22; Zr 2.01 8.04 3.15; Zr 4.47 7.62 1.38; Zr 8.45 11.58 1.37; Zr 10.53 1.46 1.71"}}], "denser_layers": "With 25 copies PET-MAD's relaxations left no such layer: a copy rose out of contact with the slab (32 starts). DFT didn't try that count. So the last row is where the search ended, and a real layer may saturate before or after it.", "unevenness": "In rev-vdW-DF2 these counts lie above patches of a thinner and a denser layer: 4 (1.13 eV a cell), 6 (1.04 eV a cell), 8 (1.17 eV a cell), 10 (1.21 eV a cell), 12 (0.47 eV a cell). Either the copies gather into islands, or the cell or the search missed a lower arrangement.", "whether_the_methods_agree_on_further_copies": {"margin_eV": 0.05, "on_each_member's_sign": {"agree": 6, "disagree": 1, "too_close_to_tell": 3}, "on_each_pair's_order": {"agree": 33, "disagree": 4, "too_close_to_tell": 8}}, "doubts": ["Some of these results are doubtful; see the notes after them."], "notes_on_the_results": {"doubts": ["The layer of 10 has a moment in r²SCAN+rVV10 that differs from rev-vdW-DF2's by over 2 μB, so that energy may include the slab's own magnetism."]}, "run_times": ["a search for a fragment's layers with the learned potential PET-MAD (112 atoms): 2,367 s on 16 vCPUs (Intel Xeon).", "anneals by molecular dynamics, and relaxations with a learned potential, and not DFT, 10 runs (85 to 108 atoms): 76 to 143 s each on one shared H100.", "relaxations with a learned potential, and not DFT, 10 runs (85 to 108 atoms): 1 to 3 s each on one shared H100.", "rev-vdW-DF2 relaxation of a slab in our DFT code, 37 runs (84 to 108 atoms): 34 to 1,186 s each on 16 vCPUs (AMD EPYC, Intel Xeon).", "rev-vdW-DF2 single point on a slab in our DFT code, with a search for lower electronic states, 12 runs (84 to 108 atoms): 63 to 1,443 s each on 16 vCPUs (AMD EPYC, Intel Xeon).", "r²SCAN+rVV10 single point on a slab in our DFT code, with a search for lower electronic states, 11 runs (84 to 108 atoms): 99 to 4,075 s each on 16 vCPUs (AMD EPYC, Intel Xeon).", "optB88-vdW single point on a slab in our DFT code, with a search for lower electronic states, 11 runs (84 to 108 atoms): 50 to 709 s each on 16 vCPUs (AMD EPYC, Intel Xeon).", "RPBE single point on a slab in our DFT code, with a search for lower electronic states, 11 runs (84 to 108 atoms): 24 to 3,455 s each on 16 vCPUs (AMD EPYC, Intel Xeon).", "rev-vdW-DF2 force constants of an adsorbate by finite differences in our DFT code, 10 runs (85 to 108 atoms): 81 to 313 s each on 16 vCPUs (AMD EPYC, Intel Xeon)."]}